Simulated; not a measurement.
{"formula": "Na2FeReO6", "space_group": "R-3", "property": "magnetocrystalline anisotropy and orbital moments", "method": {"name": "r²SCAN with spin–orbit coupling, in the projected form, by second variation", "program": "dft", "known_error": "On insulators with first-row d³ or high-spin d⁵ ions in our tests, it missed the measured anisotropy by up to 0.35 meV per magnetic atom. On eight of those in the DFT code, second variation missed by up to 0.13 meV, which was half of that crystal's measured value, and gave the wrong sign for one with a tiny anisotropy. r²SCAN has no unique form for spins that can tilt. On 60 random magnets with small cells, in the DFT code but with older PAW data and coarser k-meshes, the spin–orbit part in its multicollinear form, which we trust less, differed from the projected form's by a median of 21%, and had the other sign for 6. In the projected form, second variation came within 10% of self-consistent runs for 56 of the 58 of those that had both."}, "notes": ["These values belong to the calculated collinear order, which may well not be the real one, and another order would have others.", "In the calculated order, spins are opposed in half of the Fe–Fe pairs at 5.39 Å and in all at 7.62 Å. The real crystal's pattern can be another.", "With so heavy an element, second variation can be a third off a self-consistent result.", "The anisotropy is for 0 K, and includes the dipolar energy. We haven't tested the orbital moments against measurements.", "The remaining notes are on the crystal's structure and ground state.", "In our tests on oxides, the gap in r²SCAN with a U missed measured ones by 0.5 eV on average, and was about as often too wide as too narrow.", "r²SCAN+U can choose the wrong magnetic order, or give one to a crystal that really has none."], "values": {"anisotropy_constant_MJ_per_m3": 0.07, "anisotropy_energy_meV_per_magnetic_atom": 0.048, "easy_axis": "[1 0.86 −0.26]", "hard_axis": "[1 0.60 0.51]", "direction_is_clear_of_the_known_error": false, "orbital_moments_μB": {"spins along [1 0.86 −0.26]": {"Fe": 0.019}, "spins along [−0.44 1 0.07]": {"Fe": 0.019}}}, "structure": {"cell": {"a": 5.381, "c": 13.214}, "sites": [["Na", "6c", 0, 0, 0.2512], ["Fe", "3a", 0, 0, 0], ["Re", "3b", 0, 0, 0.5], ["O", "18f", 0.0133, 0.4427, 0.2477]], "relaxed_in": "r²SCAN+U (U = 2.5 eV on Fe)", "starting_structure": "a calculated one from the Alexandria database"}, "ground_state": {"method": "r²SCAN+U", "program": "dft", "energy_above_hull_meV_per_atom": 60, "magnetic_order": "antiferromagnetic"}, "notes_on_the_results": {"notes": ["Spin–orbit coupling is added to the collinear state by second variation. In r²SCAN the spin moments within atomic spheres are Fe ±3.89, O ±0.09 μB. This calculation leaves out the U, so its moments and gap differ from the ground state's. Without spin–orbit coupling, and on a rough k-mesh, the gap is about 1.4 eV.", "The easiest direction comes out as [1 0.86 −0.26]. Spins along [−0.44 1 0.07] cost 0.048 meV per magnetic atom more, and along [1 0.60 0.51], the hardest, 0.150. The barrier between the first two is K = 0.070 MJ/m³, to within about 0.001 from the k-points and their smearing. K is less than semilocal functionals usually miss by in an insulator, so which direction is easier isn't settled. The order has less symmetry than the crystal, and this is for the domain whose spins are reversed by the shortest step along [110] and kept by that along b.", "In meV per magnetic atom, the energy along [−0.44 1 0.07] less that along [1 0.86 −0.26] is made of +0.062 from spin–orbit coupling in second variation and −0.014 from the dipolar fields between the atoms (without a sample's shape). Half the change in each element's spin–orbit energy is Na +0.000, Fe −0.005, Re +0.066, O +0.001. That splits what two elements cause together equally between them, and would add up to the first part if second order were exact.", "Orbital moments are means over a site's atoms, projected on orthogonalised (Löwdin) atomic orbitals, in second variation, and positive where parallel to the atom's spin.", "The dipolar part is summed over the spin density of the run without spin–orbit coupling. It leaves out each atom's field on itself, taking an atom to be all the points that lie nearest to it.", "In its projected form, r²SCAN sees the spin density only along the direction that is being tested, so a tilt of the spins away from that direction has no exchange field.", "The finest k-mesh has 480 points, with a smearing of 0.05 eV. The directions are compared by their free energies at that smearing. The PAW data and the cutoff, of 594 eV, are the defaults of the DFT code."]}, "run_times": {"this_property": ["r²SCAN single point (20 atoms, 60 k-points, spin-polarised): 37 s on 4 vCPUs (Intel Xeon).", "NumPy and SciPy, dipolar sum over the spin density: 19 s on 4 vCPUs (Intel Xeon).", "r²SCAN single point with force-theorem magnetic anisotropy, continued from the converged state, 2 runs (20 atoms, 60 k-points, spin-polarised): 1.9 min and 9.2 min (480-point k-mesh for the non-self-consistent bands) on 4 vCPUs (Intel Xeon).", "Together these used 48 vCPU-minutes."]}}